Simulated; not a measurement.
{"formula": "Sc2CuSb4", "space_group": "P-4m2", "property": "electric field gradients and quadrupole couplings", "method": {"name": "r²SCAN", "program": "dft", "known_error": "In our tests on 74 crystals, 83 quadrupole couplings of various elements lay typically 10% from the measured ones, and within 25% four times in five, though small ones can be far off."}, "notes": ["The gradients are for atoms at rest. Vzz is the tensor's principal value of largest size. A coupling is the size of eQVzz/h, for the isotope's tabulated quadrupole moment Q (Stone, IAEA, INDC(NDS)-0833, 2021). A site's number counts its element's sites in the structure's order.", "Spin–orbit coupling is left out, which can move the gradients at and beside Sb. In our tests it moved some heavy elements' by next to nothing, and Bi's in Bi₂Se₃ by over half."], "caution": "Some of these results are doubtful; see the notes after them.", "values": {"sites": {"Sc": {"Vzz_1e21_V_per_m2": 0.19, "asymmetry": 0.28, "isotope": "45Sc", "quadrupole_coupling_size_MHz": 1.03, "highest_NQR_line_MHz": 0.22}, "Cu": {"Vzz_1e21_V_per_m2": 0.91, "asymmetry": 0.0, "Vzz_axis": "along c", "isotope": "63Cu", "quadrupole_coupling_size_MHz": 4.86, "highest_NQR_line_MHz": 2.43}, "Sb1": {"Vzz_1e21_V_per_m2": -27.6, "asymmetry": 0.0, "isotope": "121Sb", "quadrupole_coupling_size_MHz": 362, "highest_NQR_line_MHz": 109}, "Sb2": {"Vzz_1e21_V_per_m2": -28.5, "asymmetry": 0.0, "isotope": "121Sb", "quadrupole_coupling_size_MHz": 375, "highest_NQR_line_MHz": 112}, "Sb3": {"Vzz_1e21_V_per_m2": 14.8, "asymmetry": 0.31, "isotope": "121Sb", "quadrupole_coupling_size_MHz": 195, "highest_NQR_line_MHz": 57.4}}}, "structure": {"cell": {"a": 4.232, "c": 9.036}, "sites": [["Sc", "2g", 0, 0.5, 0.239], ["Cu", "1a", 0, 0, 0], ["Sb", "1c", 0.5, 0.5, 0.5], ["Sb", "1d", 0, 0, 0.5], ["Sb", "2g", 0, 0.5, 0.8508]], "relaxed_in": "r²SCAN", "starting_structure": "a calculated one, made by putting other elements into a structure from the Materials Project or the Crystallography Open Database and relaxing it with the learned potential PET-OMat"}, "ground_state": {"method": "r²SCAN", "program": "dft", "energy_above_hull_meV_per_atom": 71, "magnetic_order": "none"}, "notes_on_the_results": {"notes": ["At Cu, a coarser mesh of k-points changes the gradient by 7%.", "By Löwdin's projections, Cu's d orbitals hold 9.72 electrons, and dxy + dx²−y² − (dxz + dyz)/2 − dz² is −0.02, with z along the axis of Vzz. These counts move charge from anions to cations, so they compare only between sites with like neighbours, and to about 0.03 electron. A positive imbalance makes Vzz more positive, but uneven p orbitals, which aren't counted, often outweigh it.", "At Sc, Sb1, Sb2 and Sb3, a coarser mesh of k-points may change the gradient by up to a quarter, or by 0.04 × 10²¹ V/m² where it is small."]}, "run_times": {"this_property": ["r²SCAN single point with electric field gradients (7 atoms, 2,352 k-points): 19 s on 16 vCPUs (AMD EPYC).", "r²SCAN single point with electric field gradients (7 atoms, 1,152 k-points): 35 s on 4 vCPUs (AMD EPYC).", "r²SCAN single point (7 atoms, 576 k-points): 34 s on 4 vCPUs (AMD EPYC).", "Together these used 9.7 vCPU-minutes."]}}